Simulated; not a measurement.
{"formula": "Li2HgGeSe4", "space_group": "I-42m", "property": "Bader charges", "method": {"name": "r²SCAN+rVV10, with Bader's analysis of the density", "program": "our DFT code", "known_error": "In our tests on over 100 crystals, our DFT code's and VASP's mean charges of an element differed by 0.01 e in the median, and by about 0.3 e at most, in perchlorates, where our DFT code's match a calculation with all the electrons."}, "notes": ["A Bader charge is not an oxidation state: in a salt it's usually smaller, and in an alloy it also counts how the atoms share the space.", "Our own script averages the atoms' charges, and gives any maximum of the density on a bond between two like atoms of a non-metal or metalloid to those atoms.", "The values leave out spin–orbit coupling.", "The remaining notes are on the crystal's structure and ground state.", "The gap in r²SCAN+rVV10 is typically 20 to 30% too narrow, by our tests.", "With spin–orbit coupling a gap in r²SCAN+rVV10 is usually too narrow, so it needn't be nearer the real one than the gap without."], "values": {"mean_charges_e": {"Li": 0.87, "Hg": 0.44, "Ge": 1.09, "Se": -0.82}, "mean_basin_volumes_Å3": {"Li": 3.6, "Hg": 27.1, "Ge": 15.7, "Se": 35.8}}, "structure": {"cell": {"a": 5.803, "c": 11.484}, "sites": [["Li", "4d", 0, 0.5, 0.25], ["Hg", "2a", 0, 0, 0], ["Ge", "2b", 0, 0, 0.5], ["Se", "8i", 0.2258, 0.2258, 0.3725]], "relaxed_in": "r²SCAN+rVV10", "starting_structure": "a calculated one, made by putting other elements into a structure from the Materials Project or the Crystallography Open Database and relaxing it with the learned potential PET-OMat"}, "ground_state": {"method": "r²SCAN+rVV10", "program": "our DFT code", "energy_above_hull_meV_per_atom": 0, "magnetic_order": "none"}, "run_times": {"this_property": ["Our DFT code, r²SCAN+rVV10 single point with Bader charges (8 atoms, 200 k-points): 45 s on 4 vCPUs (Intel Xeon)."]}}